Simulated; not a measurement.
{"formula": "FeAsS", "space_group": "P2_1/c", "property": "point defect", "of": {"defect": "N on S's site"}, "method": {"name": "HSE06 supercell at one k-point, with the atoms held where r²SCAN left them after a search in PBEsol, and corrected for its size", "program": "VASP 6.6.1, with our DFT code for the band gap and the permittivities, and pydefect 0.10.1 for the correction"}, "notes": ["Charges from +3 to −1 were calculated, in a supercell of 72 atoms whose images lie 10.7 Å apart. There, at one mean-value k-point, away from Γ, VASP relaxed 19 defect structures with PBEsol, and then, with r²SCAN, the best at each charge that the defect held. A relaxation stops, often at its first step in the second functional, once it is predicted to gain under 4 meV more in the first or 8 meV in the second, and that gain is counted. One that runs out of steps may have up to 50 meV left. The size correction (after Kumagai and Oba) uses a static permittivity of 29 to 33 by axis.", "Each charge's spin was chosen at a k-point that splits degenerate levels, and in PBEsol unless another came close there, so a higher one may be the true one. Only the nearest neighbours are listed, so longer bonds may be left out.", "HSE06 may make the gap of a non-magnetic compound of Fe far too wide, as it does pyrite's by over 1 eV, so levels may lie nearer one edge or both than is given."], "caution": "Some of these results are doubtful; see the notes after them.", "values": {"host_band_gap_eV": 1.28}, "structure": {"cell": {"a": 5.697, "b": 5.643, "c": 5.714, "beta": 111.72}, "sites": [["Fe", "4e", 0.2126, 0.0087, 0.2038], ["As", "4e", 0.3527, 0.6304, 0.1288], ["S", "4e", 0.1523, 0.1304, 0.8225]], "relaxed_in": "r²SCAN", "starting_structure": "a measured one from the Crystallography Open Database"}, "ground_state": {"method": "r²SCAN", "program": "our DFT code", "energy_above_hull_meV_per_atom": 5, "magnetic_order": "none"}, "notes_on_the_results": {"notes": ["VASP then ran HSE06 on five of the defect's structures and on the perfect cell, with the atoms held. Those are the states that were stable in r²SCAN or might become so, and the hybrid hasn't tested any other charge. The valence-band top is the perfect cell's highest level, moved by r²SCAN's step from its k-point to the true top, and the gap of 1.3 eV is HSE06's by our DFT code.", "A charge of +3 isn't counted, since in r²SCAN the last carrier at +3 lies on the host, and is repelled by the defect.", "As the Fermi level rises through the gap, the defect's charge seems to go from +3 to 0. (+3/0) isn't settled, and came out 0.94 eV above the valence-band top and 0.34 eV below the conduction-band bottom. It takes more than one electron at once (negative U), and there the charge +2 lies 0.16 eV higher and +1 lies 0.30 eV higher. No negative state was found to be stable in the gap.", "Counting from the valence-band top, the study from r²SCAN's energies, in the same gap, has (+3/+2) at 0.30 eV; (+2/+1) at 0.50 eV; (+1/0) at 0.55 eV; (0/−1) at 0.75 eV. Not all of that study's levels are settled.", "At a charge of 0, with one unpaired electron, it has 3 Fe at 1.99 to 2.20 Å and 1 As at 2.03 Å, where S had 3 Fe at 2.17 to 2.21 Å and 1 As at 2.37 Å. At a charge of +3, with four unpaired electrons, it has 3 Fe at 1.96 to 2.16 Å and 1 As at 2.00 Å, where S had 3 Fe at 2.17 to 2.21 Å and 1 As at 2.37 Å.", "At a charge of +1, HSE06 leaves a force of 1.9 eV/Å, net of any in the perfect cell, on an atom of a localised state that misses being stable by 0.30 eV, so that state might gain up to some tenths of an eV by relaxing.", "At a charge of +3 and 0 the host's own atoms have taken moments in the hybrid, which the runs without spin lack. That can make it far too stable, so these levels and energies can't be trusted.", "The remaining notes are on the crystal's structure and ground state.", "At its size, the gap in r²SCAN is typically 20 to 40% too narrow, by our tests, and can be under half the real one."], "on_the_method": {"known_error": "Only two deep acceptors' levels were checked, which were 0.06 and 0.13 eV deeper than measured."}}, "run_times": {"this_property": ["Our DFT code, r²SCAN single point (12 atoms, 48 k-points): 8 s on 4 vCPUs (AMD EPYC).", "Our DFT code, HSE06 single point with band energies (12 atoms, 96 k-points, bands at 7 k-points): 3.3 min on 16 vCPUs (AMD EPYC).", "Our DFT code, HSE06 single point (12 atoms, 96 k-points): 1.8 min on 16 vCPUs (AMD EPYC).", "Our DFT code, r²SCAN single point with band energies (12 atoms, 5×5×5 k-mesh, bands at 4 k-points): 16 s on 4 vCPUs (AMD EPYC).", "Our DFT code, r²SCAN DFPT Γ-point phonons, permittivity and Born charges with their ground state (12 atoms, 150 k-points, further k-points of its own for the field's response): 57 s on 16 vCPUs (AMD EPYC).", "pydefect, finite-size charge corrections, 25 runs: 2 to 3 s each on 4 vCPUs (AMD EPYC), summing to 57 s.", "Its runs, timed or not, include those on the perfect crystal, and the semilocal search for the defect's structures."]}}